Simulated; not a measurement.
{"formula": "SrAg4F12", "space_group": "Im-3m", "property": "plasma frequency and Fermi velocity", "method": {"name": "r²SCAN", "program": "The DFT code and BoltzTraP2 26.3.1", "known_error": "In our tests on 28 metals, its plasma frequencies missed the measured ones by 13% in the median and were mostly too high, most of all in the magnets Fe and FeSn, at 1.7 and 2.6 times the measured."}, "notes": ["BoltzTraP2 interpolated the bands from 5876 irreducible k-points. The sums over the Fermi surface are at 300 K, without spin–orbit coupling. The plasma frequency is Drude's, unscreened. All electrons are taken to have one mean free path λ, which isn't calculated. Correlations that make electrons heavier are left out."], "caution": "The crystal's structure or ground state is in some doubt; see the notes after the results.", "structure": {"cell": {"a": 8.345}, "sites": [["Ag", "8c", 0.25, 0.25, 0.25], ["Sr", "2a", 0, 0, 0], ["F", "24h", 0, 0.2308, 0.2308]], "relaxed_in": "r²SCAN", "starting_structure": "a calculated one from the Alexandria database"}, "values": {"plasma_frequency_eV": 3.55, "rms_fermi_velocity_1e5_m_per_s": 4.94, "resistivity_times_mean_free_path_1e-16_ohm_m2": 20.0}, "ground_state": {"method": "r²SCAN", "program": "dft", "energy_above_hull_meV_per_atom": 36, "magnetic_order": "none"}, "notes_on_the_results": {"notes": ["On their own k-mesh, these sums have 0.34 states per eV and atom at the Fermi level.", "The remaining notes are on the crystal's structure and ground state.", "The crystal's relaxation began in space group Im-3 with 17 atoms in the primitive cell, and ended within 0.03 Å of the higher symmetry of space group Im-3m.", "By the formula's charges, there are holes on its Ag or its anions, which r²SCAN may spread too far. So the real crystal may have moments or a gap, as most other salts with such holes do in our calculations."]}, "run_times": {"this_property": ["r²SCAN single point with band energies, 21 runs (17 atoms, 6×6×6 k-mesh): from 6 s (bands at 45 k-points) to 1.8 min (bands at 840 k-points) on 16 vCPUs, summing to 11 min.", "BoltzTraP2, band interpolation and Boltzmann transport, 6 runs (17 atoms): from 3 s (6 bands, 23 irreducible k-points) to 30 s (6 bands, 1,937 irreducible k-points) on 4 vCPUs (Intel Xeon), summing to 49 s.", "BoltzTraP2, band interpolation and Boltzmann transport (17 atoms, 6 bands, 5,876 irreducible k-points): 4.2 min on 32 vCPUs (AMD EPYC).", "Together these used 5.3 vCPU-hours."]}}